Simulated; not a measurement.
{"formula": "MnTaVO6", "space_group": "P-31c", "property": "orbital make-up of the electronic states", "method": {"name": "r²SCAN+U (U = 1.7 eV on Mn and 1 eV on V), with Löwdin's projections of the states", "program": "our DFT code", "known_error": "In our tests on eleven compounds of Cr to Ni, VASP's U, which acts on other orbitals than our DFT code's, gave the d states 1 to 9 points more of the valence edge, in one made the lowest empty state another band's, and moved the d states' centre up by up to 0.4 eV and the anion's p down by up to 0.6 in the five where those were compared, while another choice of orbitals often changes a share by 10 to 60% of itself."}, "notes": ["Our DFT code projects the states on free atoms' orbitals, made orthogonal by Löwdin's method, and our own script averages over energy, so counts and shares are approximate.", "A shell's centre is the mean energy of the middle 80% of its filled states, over all its element's atoms, and its marks are the means around their 10% and 90% points. Its count includes its share of the bonds, so a formally empty shell has one too.", "What a shell has below the lowest energy that is counted, as in the 2s bands of N, O and F, is left out, so its count can be short.", "Energies are from the valence-band top, and states are counted down to −12 eV. A shell may have gaps between its marks, so its centre is a mean and needn't be a level. Weight in a distant band can pull a mark far out, and the centre too.", "The U lowers the filled states of the shell that it acts on and raises the empty ones, so these figures depend on its size.", "The shares of the highest filled and the lowest empty state are means over any states that are degenerate with them. Those within 0.3 eV can differ, since a flatter band nearby can outweigh that state.", "The rest of the states lies in shells that aren't named, such as most elements' outer s, or in no orbital, as between the atoms. Most metals' empty p shells aren't projected on, so their neighbours' counts and shares take in part of that weight.", "These states are calculated without spin–orbit coupling, which would split Ta 5d.", "The remaining notes are on the crystal's structure and ground state.", "In our tests on oxides of divalent Mn or Ni, the gap in r²SCAN with a U was mostly too narrow, by up to 1.8 eV.", "r²SCAN+U can choose the wrong magnetic order, or give one to a crystal that really has none."], "caution": "The crystal's structure or ground state is in some doubt; see the notes after the results.", "structure": {"cell": {"a": 5.039, "c": 9.114}, "sites": [["Mn", "2b", 0, 0, 0], ["Ta", "2c", "1/3", "2/3", 0.25], ["V", "2d", "2/3", "1/3", 0.25], ["O", "12i", 0.0147, 0.3644, 0.6356]], "relaxed_in": "r²SCAN+U (U = 1.7 eV on Mn and 1 eV on V)", "starting_structure": "a calculated one from the Alexandria database"}, "values": {"filled_shells": {"Mn 3d": {"electrons_per_atom": 5.1, "centre_eV": -2.3, "lower_mark_eV": -4.9, "upper_mark_eV": -0.3}, "Ta 5d": {"electrons_per_atom": 2.3, "centre_eV": -4.74, "lower_mark_eV": -6.0, "upper_mark_eV": -2.1}, "V 3d": {"electrons_per_atom": 2.8, "centre_eV": -4.48, "lower_mark_eV": -5.9, "upper_mark_eV": -1.7}, "O 2p": {"electrons_per_atom": 4.9, "centre_eV": -3.47, "lower_mark_eV": -5.6, "upper_mark_eV": -1.4}}, "shares_within_0.3_eV_of_the_valence_band_top_percent": {"Mn 3d": 46, "O 2p": 41, "V 3d": 7, "Ta 5d": 2, "the rest": 4}, "shares_within_0.3_eV_of_the_conduction_band_bottom_percent": {"V 3d": 73, "O 2p": 19, "Ta 5d": 3, "Mn 3d": 2, "the rest": 3}, "shares_of_the_highest_filled_state_percent": {"Mn 3d": 45, "O 2p": 42, "V 3d": 7, "Ta 5d": 3, "the rest": 3}, "shares_of_the_lowest_empty_state_percent": {"V 3d": 77, "O 2p": 15, "Ta 5d": 3, "Mn 3d": 2, "the rest": 3}}, "ground_state": {"method": "r²SCAN+U", "program": "our DFT code", "energy_above_hull_meV_per_atom": 89, "magnetic_order": "antiferromagnetic"}, "notes_on_the_results": {"notes": ["The remaining notes are on the crystal's structure and ground state.", "In rougher runs, whose k-points may differ, another magnetic order lies only 1.7 meV per Mn above the one that is given, and has a gap in r²SCAN+U that is about 0.3 eV narrower."]}, "run_times": {"this_property": ["Our DFT code, r²SCAN+U single point with density of states (18 atoms, 108 k-points, 1,014-point k-mesh for the density of states, spin-polarised): 37 s on 16 vCPUs (AMD EPYC)."]}}